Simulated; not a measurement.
{"formula": "Nb4C3P", "space_group": "P6_3/mmc", "property": "electric field gradients and quadrupole couplings", "method": {"name": "r²SCAN", "program": "dft", "known_error": "In our tests on 74 crystals, 83 quadrupole couplings of various elements lay typically 10% from the measured ones, and within 25% four times in five, though small ones can be far off."}, "notes": ["The gradients are for atoms at rest. Vzz is the tensor's principal value of largest size. A coupling is the size of eQVzz/h, for the isotope's tabulated quadrupole moment Q (Stone, IAEA, INDC(NDS)-0833, 2021). A site's number counts its element's sites in the structure's order."], "caution": "Some of these results are doubtful; see the notes after them.", "structure": {"cell": {"a": 3.221, "c": 22.073}, "sites": [["Nb", "4e", 0, 0, 0.1702], ["Nb", "4f", "1/3", "2/3", 0.0604], ["C", "2a", 0, 0, 0], ["C", "4f", "1/3", "2/3", 0.616], ["P", "2c", "1/3", "2/3", 0.25]], "relaxed_in": "r²SCAN", "starting_structure": "a calculated one from the Open Quantum Materials Database"}, "values": {"sites": {"Nb1": {"Vzz_1e21_V_per_m2": 0.83, "asymmetry": 0.0, "Vzz_axis": "along c", "isotope": "93Nb", "quadrupole_coupling_size_MHz": 6.46, "highest_NQR_line_MHz": 1.08}, "Nb2": {"Vzz_1e21_V_per_m2": -0.01}, "C1": {"Vzz_1e21_V_per_m2": -0.36, "asymmetry": 0.0}, "C2": {"Vzz_1e21_V_per_m2": 0.24, "asymmetry": 0.0}, "P": {"Vzz_1e21_V_per_m2": -1.22, "asymmetry": 0.0}}}, "ground_state": {"method": "r²SCAN", "program": "dft", "energy_above_hull_meV_per_atom": 20, "magnetic_order": "none"}, "notes_on_the_results": {"notes": ["By Löwdin's projections, Nb1's d orbitals hold 4.19 electrons, and dxy + dx²−y² − (dxz + dyz)/2 − dz² is +0.03, with z along the axis of Vzz; Nb2's d orbitals hold 3.91 electrons, and dxy + dx²−y² − (dxz + dyz)/2 − dz² is +0.02, with z along the axis of Vzz. These counts move charge from anions to cations, so they compare only between sites with like neighbours, and to about 0.03 electron. A positive imbalance makes Vzz more positive, but uneven p orbitals, which aren't counted, often outweigh it.", "At C1, C2 and P, a coarser mesh of k-points may change the gradient by up to a quarter, or by 0.04 × 10²¹ V/m² where it is small.", "At Nb2 the asymmetry comes out as 0.00, with Vzz along c, and 93Nb's coupling and highest NQR line as 0.088 and 0.015 MHz. Only Vzz is given as a value, and it shows only that the gradient is near zero, since in a metal so small a one may be mostly the k-mesh's noise."]}, "run_times": {"this_property": ["r²SCAN single point with electric field gradients (16 atoms, 1,200 k-points): 10 s on 16 vCPUs (Intel Xeon).", "r²SCAN single point with electric field gradients (16 atoms, 675 k-points): 33 s on 4 vCPUs (Intel Xeon).", "r²SCAN single point (16 atoms, 675 k-points): 43 s on 4 vCPUs (Intel Xeon).", "Together these used 7.7 vCPU-minutes."]}}